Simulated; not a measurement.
{"formula": "PtAs2", "space_group": "Pa-3", "property": "the elastic constants, and the bulk, shear and Young's moduli, in a hybrid", "method": {"name": "small strains in a hybrid, starting from the crystal as relaxed in r²SCAN0", "program": "dft", "run_in": "r²SCAN0", "as_run": ["The DFT code strained the relaxed crystal in r²SCAN0. Its stresses are corrected for a coarse k-mesh by runs of r²SCAN."], "in_general": "The crystal is strained slightly along each independent direction, in the hybrid that relaxed it and its own magnetic order. Each cell's atoms are relaxed on a coarse k-mesh, and r²SCAN's change of stress on a fine one corrects for that, except in a magnetic or correlated insulator, or where a strain nearly closes r²SCAN's gap. The moduli are Hill's means at 0 K. The DFT code relaxes the crystal and each strained cell's atoms, and gives the stresses. Our own scripts combine them and fit the constants."}, "notes": ["The DFT code strained the relaxed crystal in r²SCAN0. Its stresses are corrected for a coarse k-mesh by runs of r²SCAN."], "values": {"bulk_modulus_in_GPa": 172, "shear_modulus_in_GPa": 116, "Young's_modulus_in_GPa": 285}, "structure": {"cell": {"a": 5.954}, "sites": [["Pt", "4a", 0, 0, 0], ["As", "8c", 0.3841, 0.3841, 0.3841]], "relaxed_in": "r²SCAN0", "starting_structure": "a measured one from the Crystallography Open Database"}, "notes_on_the_results": {"notes": ["Elastic constants in GPa (atoms relaxed under strains of about 1%): C₁₁ = 380, C₁₂ = 67.5, C₄₄ = 95.2.", "A polycrystal, by Hill's mean: bulk modulus 172 GPa, shear modulus 116 GPa, Young's modulus 285 GPa, Poisson's ratio 0.22.", "Held at the hybrid's lattice and not its own, and with its atoms relaxed, r²SCAN gives a bulk modulus of 175 GPa and a shear modulus of 105 GPa."]}, "run_times": {"this_calculation": ["r²SCAN relaxation in a fixed cell for the elastic constants, 3 runs (12 atoms, 10×10×10 k-mesh): from 32 s (2 steps) to 1.8 min (4 steps) on 16 vCPUs (AMD EPYC), summing to 4.2 min.", "r²SCAN0 relaxation in a fixed cell for the elastic constants, 2 runs (12 atoms, 32 k-points, 2 steps): 2.0 to 4.7 min each on 16 vCPUs (AMD EPYC).", "r²SCAN single point for the elastic constants, 2 runs (12 atoms, 32 k-points): 6 to 8 s each on 4 vCPUs (AMD EPYC).", "r²SCAN single point for the elastic constants, 2 runs (12 atoms, 10×10×10 k-mesh): 21 to 35 s each on 16 vCPUs.", "Together these used 3.2 vCPU-hours."]}}